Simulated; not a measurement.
{"formula": "MgZnO2", "space_group": "Pmc2_1", "property": "a dopant's or impurity's charge states, levels and formation energy", "of": {"defect": "As on Mg's site"}, "series": ["Guests on Mg's site in MgZnO2 (Pmc2_1)", "As on Mg's site in different crystals"], "results": {"r²SCAN": {"method": {"name": "r²SCAN supercell at one k-point, searched from several starting structures in PBEsol, corrected for its size, and set against HSE06's band edges, with the energies of the states that are stable or nearly so from a larger supercell of 160 atoms", "program": "VASP 6.6.1 for the supercells and the alignment of the band edges, and our DFT code for the host's permittivities, gap in HSE06 and competing phases, with our own scripts for the search, the relaxations and the size correction", "known_error": "As it's run here, against 16 measured levels of s and p elements on a site (12 in Si or Ge), this method was 0.09 eV off on average, or 7% of the gap (34% at worst), where guessing mid-gap is 31% off. That passed our mark. It gave no value for 2 more. The tests of the method as it's run here weren't blind: the calculation, and our rules for which values count, were refined after results on those cases had been seen, though nothing was fitted to them. Formation energies were checked only for 8 interstitial 3d metals in Si, and were 0.43 eV (16%) from measured ones on average, and mostly too low.", "formation_energies": "They are VASP's, all lowered by 0.15 eV, which is our DFT code's difference from it on single points at a charge of +1, each with its own elements. That is because VASP's PAW files here are lighter. At a charge of +3 the shifted energy still lies about 0.15 eV above our DFT code's."}, "values": {"host_band_gap_in_HSE06_eV": 3.87, "stable_charges": [3, 1], "further_charges_may_be_stable": true, "transition_levels": [{"charges": "+3/+1", "above_valence_band_eV": 1.8, "below_conduction_band_eV": 2.07}], "formation_energy_with_fermi_level_at_valence_band_top_eV": {"+3": -4.83, "+2": -2.75, "+1": -1.24}, "formation_energy_with_fermi_level_in_mid_gap_eV": 0.69, "growth_for_these_energies": {"favours_the_defect": "most", "chemical_potentials_from_elements_at_0_K_eV": {"As": 0.0, "Mg": -3.64}, "in_equilibrium_with": ["the phases into which the crystal would decompose, in its place", "elemental As", "solid Mg₂As₂O₅ (structure by analogy)", "solid MgO from the Materials Project"]}, "capture_of_a_carrier": {"charge_before": 2, "captures": "hole", "zero_phonon_line_eV": 2.08, "relaxation_energy_eV": 1.56, "mean_phonon_energy_meV": 65, "huang_rhys_factor": 24.1, "classical_barrier_to_nonradiative_capture_eV": 0.04, "emission_peak_if_radiative_eV": null, "emission_width_at_300_K_eV": null}}, "bader_charges": {"method": "Bader's partition of r²SCAN's density in our DFT code, on VASP's structures and spins, in units of e. They are usually much smaller than formal charges.", "by_the_cell's_charge": {"+3": {"guest": 2.82, "atom_that_it_replaces": 1.74, "nearest_neighbours": [{"element": "O", "count": 4, "mean_charge": -1.3, "in_the_perfect_crystal": -1.5}]}, "+1": {"guest": 1.73, "atom_that_it_replaces": 1.74, "nearest_neighbours": [{"element": "O", "count": 3, "mean_charge": -1.33, "in_the_perfect_crystal": -1.5}]}}}, "second_code": {"method": "Our DFT code repeated the stable states in r²SCAN as single points on VASP's structures and spins, with its own PAW files and its own energies of the elements. It then searched each for a lower electronic state, with the spin free and the atoms held. The structures, the band edges, any change in a larger supercell and any hydrogen-like estimate are taken from the first calculation, so those aren't checked.", "levels_above_valence_band": {"(+3/+1)": {"VASP_eV": 1.8, "dft_eV": 1.87, "difference_as_percent_of_the_gap": 2.0}}, "formation_energy_from_the_elements_in_mid_gap": {"VASP_eV": 4.48, "dft_eV": 4.33, "difference_as_percent": -3.4}, "search_by_charge": {"+3": "It found no state more than 0.05 eV lower.", "+1": "It found no state more than 0.05 eV lower."}}, "g0w0": {"method": "Our DFT code ran G₀W₀ from r²SCAN, without spin–orbit coupling, on the host's own cell, with a k-mesh of 4×3×3, and on the defect's closed shells, with the supercell's 64 sites and one k-point. A closed shell's quasiparticle gives the level with the atoms held, and our own code corrects that for the cell's size, taking its charge as a point. VASP's energy of the relaxation that follows is added where an electron leaves, and subtracted where one arrives. A level that takes several electrons at once is the mean of its steps. These levels weren't converged in the cell's size or checked against measurements, and a d or f level can depend strongly on the functional from which G₀W₀ starts.", "host's_gap_eV": 4.8, "levels": {"(+3/+1)": {"r²SCAN's_level_as_percent_of_HSE06's_gap": 46, "G₀W₀'s_level_above_its_valence_band_eV": 2.15, "as_percent_of_its_gap": 45, "steps": [{"from_charge": 3, "to_charge": 2, "G₀W₀'s_level_with_the_atoms_held_eV": 3.52, "r²SCAN's_relaxation_energy_eV": 0.9, "change_in_a_larger_supercell_eV": 0.05}, {"from_charge": 1, "to_charge": 2, "G₀W₀'s_level_with_the_atoms_held_eV": 0.32, "r²SCAN's_relaxation_energy_eV": 1.11, "change_in_a_larger_supercell_eV": 0.19}]}}}}, "HSE06": {"method": {"name": "HSE06 supercell at one k-point, with the atoms relaxed from where r²SCAN left them after a search in PBEsol, and corrected for its size, with r²SCAN's changes of energy in a larger supercell of 160 atoms", "program": "Our DFT code, after the semilocal runs in VASP 6.6.1, with our own scripts for the search, the relaxations and the size correction", "known_error": "As it's run here, against 18 measured levels of s and p elements on a site (13 in Si or Ge), this method was 0.08 eV off on average, or 9% of the gap (36% at worst), and mostly too high, where guessing mid-gap is 32% off. That passed our mark. The tests of the method as it's run here weren't blind: the calculation, and our rules for which values count, were refined after results on those cases had been seen, though nothing was fitted to them."}, "values": {"host_band_gap_eV": 3.87, "stable_charges": null, "transition_levels": [{"charges": "+3/+1", "above_valence_band_eV": 1.98, "below_conduction_band_eV": 1.88}, {"charges": "+1/0", "above_valence_band_eV": null, "below_conduction_band_eV": null}]}, "second_code": {"method": "For a random sample, VASP repeated this study in HSE06 with its own PAW files, from the same structures of r²SCAN's, which it relaxed. It shares the host's gap, the step from the supercell's k-point to the valence-band top, the permittivity and r²SCAN's changes in a larger supercell. It tried only the spins that r²SCAN had, and made no search for a lower state.", "levels_above_valence_band": {"(+3/+1)": {"dft_eV": 1.98, "VASP_eV": 1.91, "difference_as_percent_of_the_gap": -2.0}}}}, "DD-RSH-CAM": {"method": {"name": "DD-RSH-CAM supercell at one k-point, with the atoms relaxed from where r²SCAN left them after a search in PBEsol, and corrected for its size, with r²SCAN's changes of energy in a larger supercell of 160 atoms", "program": "Our DFT code, after the semilocal runs in VASP 6.6.1, with our own scripts for the search, the relaxations and the size correction", "known_error": "As it's run here, against 16 measured levels of s and p elements on a site (13 in Si or Ge), this method was 0.10 eV off on average, or 10% of the gap (42% at worst), and mostly too high, where guessing mid-gap is 31% off. That passed our mark. It gave no value for 2 more. The tests of the method as it's run here weren't blind: the calculation, and our rules for which values count, were refined after results on those cases had been seen, though nothing was fitted to them."}, "values": {"host_band_gap_eV": 5.73, "stable_charges": null, "transition_levels": [{"charges": "+3/+1", "above_valence_band_eV": 3.48, "below_conduction_band_eV": 2.25}, {"charges": "+1/0", "above_valence_band_eV": null, "below_conduction_band_eV": null}]}, "second_code": {"method": "For a random sample, VASP repeated this study in DD-RSH-CAM with its own PAW files, from the same structures of r²SCAN's, which it relaxed. It shares the host's gap, the step from the supercell's k-point to the valence-band top, the permittivity and r²SCAN's changes in a larger supercell. It tried only the spins that r²SCAN had, and made no search for a lower state.", "levels_above_valence_band": {"(+3/+1)": {"dft_eV": 3.48, "VASP_eV": 3.38, "difference_as_percent_of_the_gap": -1.8}}}}}, "formation_energy_from_the_elements_in_mid_gap": {"about": "The guest comes from its element at 0 K, and any atom that it replaces returns to its own, so no compound limits their chemical potentials. The Fermi level is in the middle of HSE06's gap, and each method has its own lowest charge there. The elements have r²SCAN's structures and magnetic orders in each method, but for weak moments and moves worth under 0.05 eV, and any change that r²SCAN found in a larger supercell is added in each. Unless it's noted otherwise, the r²SCAN and rev-vdW-DF2 values are VASP's, shifted by our DFT code's difference from it on single points in r²SCAN. The HSE06 value comes from the same code and supercells as its levels, with no dispersion forces. The rev-vdW-DF2 value comes from single points in VASP on r²SCAN's structures and spins, at each charge within 0.5 eV of the lowest in r²SCAN. HSE06's and rev-vdW-DF2's formation energies haven't been checked against measurements.", "r²SCAN": {"program": "VASP, shifted towards our DFT code", "charge": 1, "energy_eV": 4.33}, "HSE06": {"no_value": "It isn't settled in this method."}, "rev-vdW-DF2": {"program": "VASP, shifted towards our DFT code", "charge": 1, "energy_eV": 4.04}, "agreement": {"on_the_sign": "they agree", "spread_eV": 0.29, "spread_as_percent_of_the_mean_size": 7}}, "explaining_quantities": {"about": "These are for the first supercell, and the charges that came out stable, except those whose energy is only an estimate. Each functional relaxes from the last one's structure, and stops once it's predicted to gain under 8 meV more (16 in r²SCAN, after its first step), so distances may be a few hundredths of an Å off its own minimum, or still the last one's. One k-point can split bonds that should be equal, by as much as 6% for a soft centre in a narrow gap, and so a splitting of that size doesn't show a real distortion. A guest's move off its site may be false too. Orbitals are Kohn–Sham ones at the supercell's one k-point, which misses the band edges, and count from that functional's own valence-band top with no correction for the cell's charge, so they aren't transition levels. The nearest atoms needn't all be bonded.", "host_band_edges_on_r²SCAN's_structure_with_the_mean_potentials_aligned": {"r²SCAN": {"valence_band_top_eV": 0.0, "conduction_band_bottom_eV": 2.66}, "HSE06": {"valence_band_top_eV": -0.92, "conduction_band_bottom_eV": 2.95}}, "host_static_permittivity_in_r²SCAN_principal_values": [6.5, 6.9, 7.7], "r²SCAN": {"moments_and_shares": "within VASP's atomic spheres", "nearest_atoms_of_the_replaced_atom_Å": {"O": [1.96, 1.96, 1.97, 1.97]}, "by_charge": {"+3": {"nearest_atoms_Å": {"O": [1.71, 1.71, 1.71, 1.71]}, "guest_off_its_site_Å": 0.04, "largest_move_of_a_host_atom_Å": 0.27, "the_cell's_moment_μB": 0, "highest_filled_orbital": {"eV": -0.23, "percent_on_the_guest": 0}, "lowest_empty_orbital": {"eV": 2.84, "percent_on_the_guest": 11}}, "+1": {"nearest_atoms_Å": {"O": [1.83, 1.84, 1.84, 2.77]}, "guest_off_its_site_Å": 0.05, "largest_move_of_a_host_atom_Å": 0.83, "the_cell's_moment_μB": 0, "highest_filled_orbital": {"eV": 0.49, "percent_on_the_guest": 15}, "lowest_empty_orbital": {"eV": 3.43, "percent_on_the_guest": 4}}}}, "HSE06": {"moments_and_shares": "Hirshfeld's and Voronoi's, in our DFT code", "nearest_atoms_of_the_replaced_atom_Å": {"O": [1.96, 1.96, 1.97, 1.98]}, "by_charge": {"+3": {"is_settled": false, "nearest_atoms_Å": {"O": [1.7, 1.7, 1.7, 1.7]}, "guest_off_its_site_Å": 0.04, "largest_move_of_a_host_atom_Å": 0.28, "the_cell's_moment_μB": 0, "highest_filled_orbital": {"eV": -0.24, "percent_on_the_guest": 0}, "lowest_empty_orbital": {"eV": 4.18, "percent_on_the_guest": 7}}, "+1": {"is_settled": false, "nearest_atoms_Å": {"O": [1.82, 1.82, 2.8]}, "guest_off_its_site_Å": 0.06, "largest_move_of_a_host_atom_Å": 0.86, "the_cell's_moment_μB": 0, "highest_filled_orbital": {"eV": 0.72, "percent_on_the_guest": 21}, "lowest_empty_orbital": {"eV": 4.67, "percent_on_the_guest": 3}}}}, "DD-RSH-CAM": {"moments_and_shares": "Hirshfeld's and Voronoi's, in our DFT code", "nearest_atoms_of_the_replaced_atom_Å": {"O": [1.96, 1.96, 1.96, 1.97]}, "by_charge": {"+3": {"is_settled": false, "nearest_atoms_Å": {"O": [1.68, 1.69, 1.69, 1.69]}, "guest_off_its_site_Å": 0.05, "largest_move_of_a_host_atom_Å": 0.3, "the_cell's_moment_μB": 0, "highest_filled_orbital": {"eV": -0.28, "percent_on_the_guest": 0}, "lowest_empty_orbital": {"eV": 6.12, "percent_on_the_guest": 4}}, "+1": {"is_settled": false, "nearest_atoms_Å": {"O": [1.78, 1.79, 1.79, 2.88]}, "guest_off_its_site_Å": 0.04, "largest_move_of_a_host_atom_Å": 0.9, "the_cell's_moment_μB": 0, "highest_filled_orbital": {"eV": 1.13, "percent_on_the_guest": 30}, "lowest_empty_orbital": {"eV": 6.54, "percent_on_the_guest": 3}}}}}, "structure": {"host": {"relaxed_in": "r²SCAN", "relaxed_by": "our DFT code", "cell": {"a": 3.265, "b": 5.614, "c": 5.153}, "sites": [["Mg", "2a", 0, 0.1706, 0], ["Zn", "2b", 0.5, 0.333, 0.5002], ["O", "2a", 0, 0.1638, 0.6163], ["O", "2b", 0.5, 0.3324, 0.1146]], "starting_structure": "an ordered model of a disordered alloy, made by putting other elements into a structure from the Materials Project or the Crystallography Open Database and relaxing it with the learned potential PET-OMat"}, "defect_in_r²SCAN": {"supercell_vectors_Å": [[-6.529, 5.614, 5.153], [-6.529, 5.614, -5.153], [-6.529, -5.614, 5.153]], "the_16_nearest_atoms_from_the_guest_by_charge_Å": {"+3": [["O", 1.41, 0.81, 0.53], ["O", 0.0, -1.61, 0.58], ["O", -1.42, 0.81, 0.52], ["O", 0.0, -0.03, -1.71], ["O", 0.0, 0.0, 3.19], ["Mg", 0.0, -1.96, -2.57], ["Mg", 0.0, -1.88, 2.67], ["Mg", 3.3, 0.01, 0.01], ["Mg", -3.3, 0.01, 0.01], ["Zn", 1.77, 1.02, -2.62], ["Zn", -1.77, 1.03, -2.62], ["Zn", 1.63, 0.95, 2.76], ["Zn", -1.64, 0.95, 2.76], ["Zn", 1.6, 2.95, -0.01], ["Zn", -1.61, 2.95, -0.01], ["Zn", 1.79, -2.87, -0.02]], "+1": [["O", 0.0, -1.65, 0.79], ["O", -1.46, 0.84, 0.73], ["O", 1.46, 0.84, 0.73], ["O", 0.0, -0.01, -2.77], ["Mg", -3.23, 0.03, 0.05], ["Mg", 3.24, 0.03, 0.05], ["Zn", -1.65, -2.81, 0.04], ["Zn", 1.66, -2.81, 0.04], ["Zn", 1.62, 2.83, 0.04], ["Zn", -1.62, 2.84, 0.04], ["Zn", 1.67, 0.97, -2.67], ["Zn", -1.67, 0.97, -2.67], ["Mg", 0.0, -1.94, -2.71], ["Mg", 0.0, -1.84, 2.84], ["O", 0.0, 0.02, 3.39], ["Zn", -1.62, 0.94, 2.84]]}}}, "notes": {"on all the methods": ["Charges from +3 to +1 were calculated, in a supercell of 64 atoms whose images lie 10.0 Å apart. There, at one mean-value k-point, away from Γ, VASP relaxed 37 defect structures with PBEsol, and then, with r²SCAN, the best at each charge that the defect held. A relaxation stops, often at its first step in the second functional, once it is predicted to gain under 4 meV more in the first or 8 meV in the second (16 after its first step), and that gain is counted. One that runs out of steps may have up to 50 meV left. The size correction (after Kumagai and Oba) uses a static permittivity of 6.5 to 7.7 by axis. Of the structures in PBEsol, 20 began from random distortions, at charges of +3, +2 and +1. Where PBEsol left other forms near the best there, the lowest few were relaxed in r²SCAN too. Last, four in PBEsol began from the best structure of a nearby charge. That stage found no clearly lower state that is counted.", "Only the nearest neighbours are listed, so longer bonds may be left out.", "Every value leaves out spin–orbit coupling, which in r²SCAN hardly changes the host's gap.", "The host was relaxed with its symmetry kept. On a coarser k-mesh that both codes took, VASP's gap with the supercell's PAW files differs from our DFT code's in HSE06 by −0.040 eV (−1.0%), and in DD-RSH-CAM by −0.059 eV (−1.0%). The conduction-band bottom is set by our DFT code's gap, so depths below it from VASP's cells would change by as much against VASP's own.", "DD-RSH-CAM's share of exact exchange comes from the electronic permittivity in r²SCAN, and wasn't made self-consistent. Fitted to the screening in the random-phase approximation on r²SCAN's bands, its inverse range is 1.39 Å⁻¹.", "The search can still miss a lower structure. In 91 settled defects of a random sample, twelve further random starting structures at each charge that they held lowered the least energy at some Fermi level by over 0.1 eV in 11, in r²SCAN's first supercell. The median of those falls was 0.4 eV (17% of the gap), and the largest 1.9 eV. Counting unstable charges too, 27 of 424 states fell by over 0.1 eV. This record's values include no such further random structures.", "To scale any error here, 0.1 eV is 2.6% of this crystal's gap in HSE06. The tests and other runs of ours that the methods' notes cite mostly used earlier builds of the programs."], "on r²SCAN": ["Aligned by the mean electrostatic potential, HSE06's valence-band top lies 0.92 eV below r²SCAN's, and its conduction-band bottom 0.29 eV above r²SCAN's, whose gap is 2.66 eV with the supercell's settings. Unless it is said below, a deep level stays put while those edges move, so its depth changes by that edge's shift.", "With r²SCAN, VASP also relaxed the states that are stable or nearly so in a larger supercell, of 160 atoms whose images lie 13.1 Å apart, and corrected them likewise. That changed their energies by −0.11 eV at +3, −0.06 eV at +2 and +0.13 eV at +1. The results include those changes, while the structures and the relaxation that follows a capture are the first cell's. Any other charge takes the change of the nearest one that was repeated. Counting from the valence-band top, the first cell alone gave (+3/+1) at 1.68 eV; (+1/0) shallow, about 0.084 eV from the conduction-band bottom by a hydrogen-like model. Not all of that is settled. A still larger cell might move (+3/+1) and the formation energy by up to as much again, either way.", "The level (+3/+1) takes more than one electron at once (negative U), and there the charge +2 lies 0.29 eV higher.", "At a charge of +3, it has 4 O at 1.71 Å, where Mg had 4 O at 1.97 Å. At a charge of +1, it has 3 O at 1.83 Å, where Mg had 4 O at 1.97 Å (of which 1 O is now 2.77 Å away), and one O atom has moved 0.8 Å away from the defect's site.", "These energies put the crystal 51 meV per atom above its competing phases of other formulas, so it is taken as level with them, which narrows the chemical potentials' range or fixes them.", "At a charge of +2 the defect can capture a hole from the valence-band top, which frees 2.08 eV. The atoms then move, by 2.0 amu^½ Å in mass-weighted distance, and give 1.56 eV to phonons, so the emission peaks at 0.53 eV. Of that relaxation, 0.36 eV is the correction for the cell's size, mostly for the ions' polarisation beyond it. The motion and its forces are only those within the cell. By the forces that set off that motion, the phonons' mean energy is 65 meV, and so the Huang–Rhys factor is 24. That makes the band 0.75 eV wide at half its height in the cold, and 0.81 eV at 300 K. The two states' parabolas cross 0.04 eV up, which is the classical barrier to capture without light. Any error in HSE06's gap passes into these energies. This capture is at the level (+3/+2), 2.08 eV above the valence-band top and 1.78 eV below the conduction-band bottom. That isn't among the levels above, since the state at a charge of +2 misses being stable by 0.29 eV where it comes nearest. In that state, with one unpaired electron and 86% of the atoms' spin on one As and four O, it has 4 O at 1.83 to 1.87 Å, where Mg had 4 O at 1.97 Å. Stiff modes rule the phonons' mean energy, so the Huang–Rhys factor is a lower bound. By these energies so much of what the capture frees goes to phonons that it would hardly give light, so its peak and width are only for information. In our tests of an earlier version of this method in GaN, emission peaks were 0.15 to 0.9 eV too low, or 4 to 26% of its gap.", "No run was made at a negative charge, since the search stops where PBEsol shows no level of the defect's own for more electrons, so such a state isn't ruled out. No search was made for a distortion that traps its electron on the host's atoms, and one so light is taken to stay free.", "No charge more negative than +1 was calculated. The defect may rearrange again to take more carriers, so which of those are stable isn't known.", "These numbers aren't settled, and are only for information. With the Fermi level at the valence-band top, the formation energy came out at 2.54 eV at a charge of 0. Counted from the valence-band top, the runs put the level (+1/0) at 3.78 eV.", "O₂ is taken as no richer than at 1000 K and 1 bar, and all else is at 0 K. With the Fermi level less than 1.61 eV above the valence-band top its energy is below zero, so it would form until it had pushed the Fermi level back. No growth is in equilibrium with so unstable a crystal. ", "The size correction reaches 2.9 eV in the first supercell, so the energy at a charge of +3 is less sure. HSE06 often makes so wide a gap too narrow, by a few tenths of an eV or, in the widest, by over 2 eV, so levels may lie further from one edge or both than is given, and one just inside the true gap may be missed. The edges' error also passes into the formation energies of charged states, and of those with a shallow or localised carrier.", "The chemical potentials rest on energies at 0 K in r²SCAN, by our DFT code, of the elements, the host and any competing phases, each relaxed within its symmetry and searched for lower magnetic states in small cells. Those phases were picked from lists of known and predicted crystals by earlier calculations and learned potentials' estimates, so one may have been missed. Unmeasured cells that seem to be only the host with a little of the guest weren't counted.", "The potentials depend on a compound of which our lists have no measured structure. If it isn't really so stable, the defect would usually cost less."], "on HSE06": ["Our DFT code then relaxed the perfect cell and three of the defect's structures in HSE06, on the same lattice. The perfect cell's atoms moved by up to 0.01 Å, which gained 0.01 eV, and the defect's structures were given the same moves beforehand. The valence-band top and the gap of 3.87 eV are HSE06's by our DFT code for the crystal's own cell, whose atoms were relaxed likewise, but on a k-mesh and with its symmetry kept. That hardly changed the gap.", "The study in r²SCAN has these doubts. No charge more negative than +1 was calculated. The defect may rearrange again to take more carriers, so which of those are stable isn't known. The hybrid started only from its structures, so a level beside a charge of 0 isn't settled here either.", "At each structure's end our DFT code searched for a lower electronic state, with the net spin free. The atoms were held in that search, so it can miss a state that is lower only once they have moved. For the states that count it found none more than 0.03 eV lower.", "With r²SCAN, VASP also relaxed the states that are stable or nearly so in a larger supercell, of 160 atoms whose images lie 13.1 Å apart, and corrected them likewise. That changed their energies by −0.11 eV at +3, −0.06 eV at +2 and +0.13 eV at +1. HSE06 wasn't run in that cell, and its energies at those charges are given the same changes. A still larger cell might move a level by up to as much again, either way. Any other charge takes the change of the nearest one that was repeated.", "As the Fermi level rises through the gap, the defect's charge seems to go from +3 to +1, then 0. (+3/+1) lies 1.98 eV above the valence-band top and 1.88 eV below the conduction-band bottom. It takes more than one electron at once (negative U), and there the charge +2 lies 0.45 eV higher. (+1/0) is shallow: no supercell had that charge, and a hydrogen-like model with a calculated band mass of 0.3 free-electron masses binds it by roughly 0.084 eV. No negative state was found to be stable in the gap.", "Counting from the valence-band top, the study from r²SCAN's energies, in the same gap, has (+3/+1) at 1.80 eV; (+1/0) shallow, about 0.084 eV from the conduction-band bottom by a hydrogen-like model. Not all of that study's levels are settled.", "At a charge of +3, it has 4 O at 1.70 Å, where Mg had 4 O at 1.97 Å. At a charge of +1, it has 3 O at 1.82 Å, where Mg had 4 O at 1.97 Å (of which 1 O is now 2.80 Å away), and one O atom has moved 0.9 Å away from the defect's site.", "The defect's own relaxation in HSE06 gained 0.02 eV at +3, 0.05 eV at +2 and 0.03 eV at +1.", "The following capture's numbers are only for information, and aren't settled, since one of its two states isn't counted as stable. At a charge of +2 the defect can capture an electron from the conduction-band bottom, which frees 2.33 eV. Of that relaxation, 0.26 eV is the correction for the cell's size, mostly for the ions' polarisation beyond it. The motion and its forces are only those within the cell. Any error in HSE06's gap passes into these energies. So this capture's relaxation probably includes a step from one well to another, which one pair of parabolas doesn't describe, and no phonon energy, Huang–Rhys factor, barrier or width is given. This capture is at the level (+2/+1), 1.54 eV above the valence-band top and 2.33 eV below the conduction-band bottom. That isn't among the levels above, since the state at a charge of +2 misses being stable by 0.45 eV where it comes nearest. In that state, with one unpaired electron and 74% of the atoms' spin on one As and three O, it has 4 O at 1.79 to 1.86 Å, where Mg had 4 O at 1.97 Å.", "No run was made at a charge of 0, so a deeper state there isn't ruled out. No run was made at a negative charge, since the search stops where PBEsol shows no level of the defect's own for more electrons, so such a state isn't ruled out. No search was made for a distortion that traps its electron on the host's atoms, and one so light is taken to stay free.", "HSE06 often makes so wide a gap too narrow, by a few tenths of an eV or, in the widest, by over 2 eV, so levels may lie further from one edge or both than is given, and one just inside the true gap may be missed."], "on DD-RSH-CAM": ["Our DFT code then relaxed the perfect cell and three of the defect's structures in DD-RSH-CAM, on the same lattice. The perfect cell's atoms moved by up to 0.01 Å, which gained 0.01 eV, and the defect's structures were given the same moves beforehand. The valence-band top and the gap of 5.73 eV are DD-RSH-CAM's by our DFT code for the crystal's own cell, whose atoms were relaxed likewise, but on a k-mesh and with its symmetry kept. That widened the gap by 0.01 eV. DD-RSH-CAM's share of exact exchange falls from 100% at short range to 30% at long range, which is the inverse of the crystal's electronic permittivity, and is half way between at 0.3 Å.", "The study in r²SCAN has these doubts. No charge more negative than +1 was calculated. The defect may rearrange again to take more carriers, so which of those are stable isn't known. The hybrid started only from its structures, so a level beside a charge of 0 isn't settled here either.", "At each structure's end our DFT code searched for a lower electronic state, with the net spin free. The atoms were held in that search, so it can miss a state that is lower only once they have moved. For the states that count it found none more than 0.03 eV lower.", "With r²SCAN, VASP also relaxed the states that are stable or nearly so in a larger supercell, of 160 atoms whose images lie 13.1 Å apart, and corrected them likewise. That changed their energies by −0.11 eV at +3, −0.06 eV at +2 and +0.13 eV at +1. DD-RSH-CAM wasn't run in that cell, and its energies at those charges are given the same changes. A still larger cell might move a level by up to as much again, either way. Any other charge takes the change of the nearest one that was repeated.", "As the Fermi level rises through the gap, the defect's charge seems to go from +3 to +1, then 0. (+3/+1) lies 3.48 eV above the valence-band top and 2.25 eV below the conduction-band bottom. It takes more than one electron at once (negative U), and there the charge +2 lies 0.64 eV higher. (+1/0) is shallow: no supercell had that charge, and a hydrogen-like model with a calculated band mass of 0.3 free-electron masses binds it by roughly 0.084 eV. No negative state was found to be stable in the gap.", "Counting from the valence-band top, the study from r²SCAN's energies, in HSE06's gap of 3.9 eV, has (+3/+1) at 1.80 eV; (+1/0) shallow, about 0.084 eV from the conduction-band bottom by a hydrogen-like model. That puts (+3/+1) 2.07 eV below HSE06's conduction-band bottom. Not all of that study's levels are settled.", "At a charge of +3, it has 4 O at 1.68 Å, where Mg had 4 O at 1.97 Å. At a charge of +1, it has 3 O at 1.79 Å, where Mg had 4 O at 1.97 Å (of which 1 O is now 2.88 Å away), and one O atom has moved 0.9 Å away from the defect's site.", "The defect's own relaxation in DD-RSH-CAM gained 0.08 eV at +3, 0.14 eV at +2 and 0.11 eV at +1.", "No run was made at a charge of 0, so a deeper state there isn't ruled out. No run was made at a negative charge, since the search stops where PBEsol shows no level of the defect's own for more electrons, so such a state isn't ruled out. No search was made for a distortion that traps its electron on the host's atoms, and one so light is taken to stay free.", "In our tests on oxides of Zn, Cd or main-group metals, DD-RSH-CAM's gap was usually wider than the measured one, in nine of them by 0.7 eV on average. So this gap may be too wide, and levels may lie nearer one edge or both than is given."]}, "run_times": ["HSE06 single point, with a search for lower states, in our DFT code, 2 runs (64 atoms): 84 to 159 s each on 8 vCPUs (AMD EPYC).", "HSE06 relaxation, with a search for lower states, in our DFT code, 4 runs (64 atoms): 133 to 662 s each on 8 vCPUs (AMD EPYC, Intel Xeon).", "HSE06 band edges of the host in our DFT code (8 atoms): 12 s on 16 vCPUs (AMD EPYC).", "HSE06 relaxation of the host's own cell in our DFT code (8 atoms): 16 s on 8 vCPUs (AMD EPYC).", "HSE06 band edges of the host in our DFT code (8 atoms): 24 s on 8 vCPUs (AMD EPYC).", "DD-RSH-CAM single point, with a search for lower states, in our DFT code (64 atoms): 240 s on 8 vCPUs (AMD EPYC).", "DD-RSH-CAM relaxation, with a search for lower states, in our DFT code, 4 runs (64 atoms): 191 to 1,121 s each on 8 vCPUs (AMD EPYC).", "DD-RSH-CAM band edges of the host in our DFT code (8 atoms): 14 s on 16 vCPUs (AMD EPYC).", "DD-RSH-CAM relaxation of the host's own cell in our DFT code (8 atoms): 81 s on 8 vCPUs (Intel Xeon).", "DD-RSH-CAM band edges of the host in our DFT code (8 atoms): 54 s on 8 vCPUs (Intel Xeon).", "HSE06 single point of a reference in our DFT code, 2 runs (2 atoms): 24 to 57 s each on 8 vCPUs (AMD EPYC).", "r²SCAN single point, with a search for lower states, in our DFT code, 3 runs (64 atoms): 29 to 38 s each on 8 vCPUs (AMD EPYC).", "r²SCAN single point of a reference in our DFT code, 2 runs (2 atoms): 4 to 6 s each on 8 vCPUs (AMD EPYC).", "G₀W₀ of the host in our DFT code (8 atoms): 10 s on 16 vCPUs (AMD EPYC).", "G₀W₀ of a doped supercell in our DFT code, 2 runs (64 atoms): 107 to 262 s each on 16 vCPUs (Intel Xeon)."]}